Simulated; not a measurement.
{"formula": "Cs3Ce2YSe6", "space_group": "C2/m", "property": "relaxed structure and formation energy", "method": {"name": "r²SCAN+rVV10", "program": "dft", "known_error": "On compounds with a large volume per atom in our tests, it missed measured formation enthalpies by 0.06 eV per atom and volumes by 1.7% on average. Its competing phases and elements may have used any of our builds. Put on one zero, their energies agreed within 0.13 meV per atom in nine of ten, but about one magnetic run in fifty ended in another state."}, "notes": ["A learned potential took the relaxation's first steps, and DFT finished it. No distortion of lower symmetry was looked for, except any that an order of spins or orbitals brings, so the crystal may be unstable against one.", "The hull is built from a list of measured and predicted phases of these elements, in the same method. Most of those were relaxed by a learned potential and then loosely by DFT, which in a few left the potential's cell as it was.", "In our tests the cohesive energies of 22 transition metals missed by 0.4 eV per atom on average, and a compound carries its elements' errors in proportion.", "A label such as Cs1 counts that element's sites, in the structure's order.", "The formation energy is relative to bcc Cs, fcc Ce, hcp Y (ferromagnetic in r²SCAN+rVV10, unlike the real metal; the moments lower that metal by about 40 meV per Y atom) and trigonal Se.", "Our list of phases has no other structure of this formula, so none was compared.", "r²SCAN leaves the 4f electron of trivalent Ce at the Fermi level, which can make an insulator a metal. A partly filled 4f shell has several states in r²SCAN, and a calculation can end in one that is up to 0.1 eV per atom above the lowest.", "r²SCAN+rVV10 can choose the wrong magnetic order, or give one to a crystal that really has none.", "The moment on Ce is the spin alone, without the orbital moment, which opposes the spin and is usually larger."], "caution": "Some of these results are doubtful; see the notes after them.", "structure": {"cell": {"a": 7.526, "b": 13.034, "c": 8.682, "beta": 106.8}, "sites": [["Cs", "2a", 0, 0, 0], ["Cs", "4g", 0, 0.3313, 0], ["Ce", "4h", 0, 0.1665, 0.5], ["Y", "2d", 0, 0.5, 0.5], ["Se", "4i", 0.2395, 0, 0.6905], ["Se", "8j", 0.2252, 0.338, 0.6894]], "relaxed_in": "r²SCAN+rVV10", "before_relaxation": {"source": "a calculated one from the Alexandria database", "space_group": "C2/m", "cell": {"a": 7.599, "b": 13.161, "c": 8.745, "beta": 106.84}, "sites": [["Cs", "2a", 0, 0, 0], ["Cs", "4g", 0, 0.3325, 0], ["Ce", "4h", 0, 0.1666, 0.5], ["Y", "2d", 0, 0.5, 0.5], ["Se", "4i", 0.237, 0, 0.688], ["Se", "8j", 0.2254, 0.3372, 0.6876]]}}, "values": {"formation_energy_eV_per_atom": -2.027, "energy_above_hull_meV_per_atom": 3, "cohesive_energy_eV_per_atom": 4.66, "band_gap_eV": 0.9, "gap_is_direct": true, "least_direct_gap_eV": 0.9, "density_g_per_cm3": 5.06, "volume_Å3_per_atom": 33.97, "magnetic_order": "antiferromagnetic", "kind_of_order_is_decided_in_this_method": false, "net_moment_μB_per_formula_unit": 0.0, "dimensions_of_bonding": 3, "is_polar": false, "nearest_neighbours_Å": {"Y–Se": 2.9, "Ce–Se": 2.99, "Cs–Se": 3.58}, "neighbours": {"Cs1": "6 Se (4 at 3.58 and 2 at 3.64 Å)", "Cs2": "6 Se (2 at 3.58, 2 at 3.59 and 2 at 3.63 Å)", "Ce": "6 Se (4 at 2.99 and 2 at 3.00 Å) [CeSe₆ octahedron, angles 83 to 95°]", "Y": "6 Se (4 at 2.90 and 2 at 2.91 Å) [YSe₆ octahedron, angles 87 to 93°]", "Se1": "1 Y at 2.91 Å, 2 Ce at 3.00 Å and 3 Cs (2 at 3.59 and 1 at 3.64 Å)", "Se2": "1 Y at 2.90 Å, 2 Ce at 2.99 Å and 3 Cs (2 at 3.58 and 1 at 3.63 Å)"}, "lowest_mixture_of_other_formulas": [{"formula": "CsCeSe2", "space_group": "R-3m", "share_of_atoms": 0.667, "formation_energy_eV_per_atom": -2.023, "structure_is_by_analogy": true}, {"formula": "CsYSe2", "space_group": "R-3m", "share_of_atoms": 0.333, "formation_energy_eV_per_atom": -2.045, "structure_is_by_analogy": true}], "energy_above_that_mixture_meV_per_atom": 3}, "notes_on_the_results": {"notes": ["The lowest orders that were compared lie within 1 meV per magnetic atom of each other, so in this method the crystal would order only below about 10 K, if at all, unless other pairs of spins couple more strongly.", "Through its 6 Se, Ce shares edges with 3 Ce and 3 Y. Through its 6 Se, Y shares edges with 6 Ce. That count leaves out Cs.", "The magnetic order is undecided, since the lowest states are too close to rank with confidence.", "The gap depends on the order: in r²SCAN+rVV10 and on the same k-points, another state, with a net moment of 2.0 μB per formula unit, has a gap that is 0.09 eV narrower.", "The band gap is direct, at the zone-boundary point k = (0, 1, 0). The valence bands are as high at Γ, to within 0.01 eV. Here k is in the reciprocal axes of the conventional cell.", "Beside the open 4f shell of trivalent Ce, the gap in r²SCAN+rVV10 usually opens at the 4f levels, and one of this size was typically a third of HSE06's in our tests."]}, "run_times": {"relaxation_and_ground_state": ["The learned potential PET-MAD, first guess at the structure, which DFT may not use (12 atoms): 12 s on 4 vCPUs (AMD EPYC).", "r²SCAN+rVV10 single point, 4 runs (12 atoms, spin-polarised): from 88 s (30 k-points, light settings) to 2.1 min (3×3×3 k-mesh) on 4 vCPUs (Intel Xeon), summing to 7.0 min.", "r²SCAN+rVV10 single point, 12 runs (spin-polarised): from 15 s (12 atoms, 36 k-points, light settings) to 2.0 min (12 atoms, 100 k-points) on 16 vCPUs, summing to 11 min.", "r²SCAN+rVV10 relaxation (12 atoms, 48 k-points, spin-polarised, 4 steps): 3.2 min on 16 vCPUs (Intel Xeon).", "r²SCAN+rVV10 single point (12 atoms, 30 k-points, light settings): 19 s on 4 vCPUs (Intel Xeon).", "r²SCAN+rVV10 single point, 4 runs (24 atoms, 18 k-points, spin-polarised, light settings): 17 to 57 s each on 16 vCPUs, summing to 2.0 min.", "r²SCAN+rVV10 single point with band energies, 3 runs (12 atoms, 100 k-points, spin-polarised): from 74 s (bands at 119 k-points) to 3.5 min (bands at 48 k-points) on 16 vCPUs, summing to 7.3 min.", "Together these used 6.9 vCPU-hours."]}}